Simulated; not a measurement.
{"material": "amorphous Zr₀.₆Hf₀.₄O₂ on 4H-SiC", "family": "amorphous insulators on GaN and silicon carbide", "design": {"channel": "4H-SiC", "host": "Zr", "guest": "Hf", "share": 0.4, "nitrogen": 0}, "what": "one periodic stack of partly crystallised Zr₀.₆Hf₀.₄O₂ and 4H-SiC(0001), with two interfaces", "formula": "Hf12Zr18C120H24O72Si120", "method": "Quenched from the melt with the learned potential PET-MAD, and partly relaxed in r²SCAN with the channel's inner planes held. The barriers use this stack's line-up, HSE06 edges for the channel, and dielectric-dependent PBE0 edges for the vibrating glass. The channel is two mirrored halves, whose backs are capped with hydrogen and face each other across a gap.", "check_against_measurements": {"summary": "Barriers for holes were compared with 18 photoemission values from three groups, mostly of simple oxides on GaN. A change of insulator within one group's values was 0.63 eV off, against 1.03 eV for predicting no change, but among the metal oxides alone it was hardly better than predicting no change. Barriers for electrons failed the same check (1.6 eV off, no better than no change), and oxynitrides, the interface's own dipole and the other properties are unchecked.", "properties": {"barrier for holes": {"bar": "missed, with an error in a change of 0.63 eV, where 0.5 was allowed and predicting no change gives 1.03", "least_change_taken_as_resolved": "0.65 eV"}}, "failed": {"barrier for electrons": "an error in a change of 1.63 eV, against a bar of 0.50 and 1.60 for predicting no change"}}, "known_limit": "Against 12 measured cases on GaN and SiC, ten of this method's conduction edges were within about 0.8 eV, as often high as low. MgO's was about 3 eV too low, and that of an oxide of Al and Ti 1.5 eV too high. So a change in the barrier for electrons between insulators was no better than predicting none.", "caveats": ["By our own rule, a cell is partly crystallised if its cations' strongest Bragg peak is over half a perfect crystal's. Glassy ones have 0.15 to 0.4 of it, and some lie between.", "The hybrid's gaps of these glasses can miss those of real films by about 2 eV either way. Silica's is 9.9 eV against a measured 8.9 (Afanas'ev and Stesmans, 2000), and MgO's barriers on GaN are 2.3 eV for holes and 0.1 for electrons, against a measured 1.2 and 2.8 (Supardan and colleagues, 2019)."], "quench_ps": 14.1, "partly_crystallised": true, "strongest_bragg_peak_of_the_cations": 0.543, "barriers_ev": {"electrons": 0.381, "holes": 2.114}, "r2scan_gap_at_one_k_point_ev": 2.967, "largest_force_left_ev_angstrom": 0.657, "structure_from_learned_potential": {"lattice_angstrom": [[9.228, 5.328, 0.0], [-9.228, 5.328, 0.0], [0.0, 0.0, 43.96]], "sites_fractional": [["Si", 0.0024, 0.5011, 0.6235], ["Si", 0.1685, 0.836, 0.6242], ["Si", 0.9973, 0.001, 0.6244], ["Si", 0.1639, 0.3328, 0.6232], ["Si", 0.3357, 0.6696, 0.6222], ["Si", 0.3342, 0.1682, 0.626], ["Si", 0.4981, 0.4993, 0.6246], ["Si", 0.6655, 0.8318, 0.6232], ["Si", 0.501, 0.0013, 0.6233], ["Si", 0.6694, 0.3357, 0.6242], ["Si", 0.8341, 0.666, 0.6249], ["Si", 0.8322, 0.165, 0.6226], ["C", 0.1672, 0.6688, 0.6094], ["C", 0.3333, 0.0021, 0.6099], ["C", 0.1667, 0.1661, 0.6102], ["C", 0.3327, 0.5, 0.6091], ["C", 0.5017, 0.8353, 0.6085], ["C", 0.5002, 0.3333, 0.6104], ["C", 0.6666, 0.6645, 0.6101], ["C", 0.8324, 0.9985, 0.6089], ["C", 0.6671, 0.1683, 0.6093], ["C", 0.8357, 0.5016, 0.6095], ["C", 0.0001, 0.8344, 0.6103], ["C", 0.9989, 0.3337, 0.609], ["Si", 0.1665, 0.6672, 0.5662], ["Si", 0.333, 0.0006, 0.5666], ["Si", 0.1668, 0.1662, 0.5668], ["Si", 0.3334, 0.4998, 0.5662], ["Si", 0.5004, 0.8339, 0.5659], ["Si", 0.4997, 0.3331, 0.5669], ["Si", 0.6666, 0.6659, 0.5667], ["Si", 0.8332, 0.9995, 0.5661], ["Si", 0.6666, 0.1671, 0.5663], ["Si", 0.8337, 0.5004, 0.5664], ["Si", 0.9999, 0.8336, 0.5668], ["Si", 0.9998, 0.3335, 0.5661], ["C", 0.1667, 0.5, 0.5519], ["C", 0.3333, 0.8333, 0.5519], ["C", 0.1667, 1.0, 0.5519], ["C", 0.3333, 0.3333, 0.5519], ["C", 0.5, 0.6667, 0.5519], ["C", 0.5, 0.1667, 0.5519], ["C", 0.6667, 0.5, 0.5519], ["C", 0.8333, 0.8333, 0.5519], ["C", 0.6667, 1.0, 0.5519], ["C", 0.8333, 0.3333, 0.5519], ["C", 0.0, 0.6667, 0.5519], ["C", 0.0, 0.1667, 0.5519], ["Si", 0.1667, 0.5, 0.5088], ["Si", 0.3333, 0.8333, 0.5088], ["Si", 0.1667, 1.0, 0.5088], ["Si", 0.3333, 0.3333, 0.5088], ["Si", 0.5, 0.6667, 0.5088], ["Si", 0.5, 0.1667, 0.5088], ["Si", 0.6667, 0.5, 0.5088], ["Si", 0.8333, 0.8333, 0.5088], ["Si", 0.6667, 1.0, 0.5088], ["Si", 0.8333, 0.3333, 0.5088], ["Si", 0.0, 0.6667, 0.5088], ["Si", 0.0, 0.1667, 0.5088], ["C", 0.1667, 0.6667, 0.4945], ["C", 0.3333, 0.0, 0.4945], ["C", 0.1667, 0.1667, 0.4945], ["C", 0.3333, 0.5, 0.4945], ["C", 0.5, 0.8333, 0.4945], ["C", 0.5, 0.3333, 0.4945], ["C", 0.6667, 0.6667, 0.4945], ["C", 0.8333, 0.0, 0.4945], ["C", 0.6667, 0.1667, 0.4945], ["C", 0.8333, 0.5, 0.4945], ["C", 0.0, 0.8333, 0.4945], ["C", 0.0, 0.3333, 0.4945], ["Si", 0.1667, 0.6667, 0.4516], ["Si", 0.3333, 0.0, 0.4516], ["Si", 0.1667, 0.1667, 0.4516], ["Si", 0.3333, 0.5, 0.4516], ["Si", 0.5, 0.8333, 0.4516], ["Si", 0.5, 0.3333, 0.4516], ["Si", 0.6667, 0.6667, 0.4516], ["Si", 0.8333, 0.0, 0.4516], ["Si", 0.6667, 0.1667, 0.4516], ["Si", 0.8333, 0.5, 0.4516], ["Si", 0.0, 0.8333, 0.4516], ["Si", 0.0, 0.3333, 0.4516], ["C", 1.0, 0.5, 0.4374], ["C", 0.1667, 0.8333, 0.4374], ["C", 0.0, 0.0, 0.4374], ["C", 0.1667, 0.3333, 0.4374], ["C", 0.3333, 0.6667, 0.4374], ["C", 0.3333, 0.1667, 0.4374], ["C", 0.5, 0.5, 0.4374], ["C", 0.6667, 0.8333, 0.4374], ["C", 0.5, 1.0, 0.4374], ["C", 0.6667, 0.3333, 0.4374], ["C", 0.8333, 0.6667, 0.4374], ["C", 0.8333, 0.1667, 0.4374], ["Si", 1.0, 0.5, 0.3943], ["Si", 0.1667, 0.8333, 0.3943], ["Si", 0.0, 0.0, 0.3943], ["Si", 0.1667, 0.3333, 0.3943], ["Si", 0.3333, 0.6667, 0.3943], ["Si", 0.3333, 0.1667, 0.3943], ["Si", 0.5, 0.5, 0.3943], ["Si", 0.6667, 0.8333, 0.3943], ["Si", 0.5, 1.0, 0.3943], ["Si", 0.6667, 0.3333, 0.3943], ["Si", 0.8333, 0.6667, 0.3943], ["Si", 0.8333, 0.1667, 0.3943], ["C", 0.1667, 0.6667, 0.3799], ["C", 0.3333, 0.0, 0.3799], ["C", 0.1667, 0.1667, 0.3799], ["C", 0.3333, 0.5, 0.3799], ["C", 0.5, 0.8333, 0.3799], ["C", 0.5, 0.3333, 0.3799], ["C", 0.6667, 0.6667, 0.3799], ["C", 0.8333, 0.0, 0.3799], ["C", 0.6667, 0.1667, 0.3799], ["C", 0.8333, 0.5, 0.3799], ["C", 0.0, 0.8333, 0.3799], ["C", 0.0, 0.3333, 0.3799], ["H", 0.1667, 0.6667, 0.3556], ["H", 0.3333, 0.0, 0.3556], ["H", 0.1667, 0.1667, 0.3556], ["H", 0.3333, 0.5, 0.3556], ["H", 0.5, 0.8333, 0.3556], ["H", 0.5, 0.3333, 0.3556], ["H", 0.6667, 0.6667, 0.3556], ["H", 0.8333, 0.0, 0.3556], ["H", 0.6667, 0.1667, 0.3556], ["H", 0.8333, 0.5, 0.3556], ["H", 0.0, 0.8333, 0.3556], ["H", 0.0, 0.3333, 0.3556], ["Si", 0.9979, 0.5011, 0.9998], ["Si", 0.1646, 0.8331, 0.0002], ["Si", 0.9976, 0.9999, 0.0005], ["Si", 0.1665, 0.3346, 0.9999], ["Si", 0.3307, 0.6711, 0.9985], ["Si", 0.3297, 0.1653, 1.0], ["Si", 0.4985, 0.5022, 0.9994], ["Si", 0.6655, 0.8345, 0.9996], ["Si", 0.4995, 0.0031, 0.0003], ["Si", 0.6673, 0.3353, 0.0005], ["Si", 0.8293, 0.667, 0.9988], ["Si", 0.8318, 0.1678, 0.9995], ["C", 0.1646, 0.6669, 0.014], ["C", 0.3313, 0.9997, 0.0143], ["C", 0.1645, 0.1673, 0.0145], ["C", 0.3319, 0.5036, 0.0133], ["C", 0.4989, 0.8342, 0.0137], ["C", 0.4978, 0.3337, 0.0133], ["C", 0.665, 0.6686, 0.0142], ["C", 0.8314, 0.0009, 0.0138], ["C", 0.6667, 0.1681, 0.0145], ["C", 0.8333, 0.5029, 0.0142], ["C", 0.998, 0.8332, 0.0139], ["C", 0.9988, 0.3344, 0.0136], ["Si", 0.1664, 0.6666, 0.0571], ["Si", 0.3329, 0.9999, 0.0572], ["Si", 0.1664, 0.1668, 0.0573], ["Si", 0.3332, 0.5011, 0.0567], ["Si", 0.4997, 0.833, 0.0569], ["Si", 0.4995, 0.3334, 0.0568], ["Si", 0.6664, 0.6671, 0.057], ["Si", 0.8328, 0.0001, 0.0571], ["Si", 0.6668, 0.1668, 0.0573], ["Si", 0.8336, 0.5009, 0.0571], ["Si", 0.9995, 0.833, 0.0571], ["Si", 0.9996, 0.3335, 0.057], ["C", 0.1667, 0.5, 0.0715], ["C", 0.3333, 0.8333, 0.0715], ["C", 0.1667, 1.0, 0.0715], ["C", 0.3333, 0.3333, 0.0715], ["C", 0.5, 0.6667, 0.0715], ["C", 0.5, 0.1667, 0.0715], ["C", 0.6667, 0.5, 0.0715], ["C", 0.8333, 0.8333, 0.0715], ["C", 0.6667, 1.0, 0.0715], ["C", 0.8333, 0.3333, 0.0715], ["C", 0.0, 0.6667, 0.0715], ["C", 0.0, 0.1667, 0.0715], ["Si", 0.1667, 0.5, 0.1146], ["Si", 0.3333, 0.8333, 0.1146], ["Si", 0.1667, 1.0, 0.1146], ["Si", 0.3333, 0.3333, 0.1146], ["Si", 0.5, 0.6667, 0.1146], ["Si", 0.5, 0.1667, 0.1146], ["Si", 0.6667, 0.5, 0.1146], ["Si", 0.8333, 0.8333, 0.1146], ["Si", 0.6667, 1.0, 0.1146], ["Si", 0.8333, 0.3333, 0.1146], ["Si", 0.0, 0.6667, 0.1146], ["Si", 0.0, 0.1667, 0.1146], ["C", 0.1667, 0.6667, 0.1289], ["C", 0.3333, 0.0, 0.1289], ["C", 0.1667, 0.1667, 0.1289], ["C", 0.3333, 0.5, 0.1289], ["C", 0.5, 0.8333, 0.1289], ["C", 0.5, 0.3333, 0.1289], ["C", 0.6667, 0.6667, 0.1289], ["C", 0.8333, 0.0, 0.1289], ["C", 0.6667, 0.1667, 0.1289], ["C", 0.8333, 0.5, 0.1289], ["C", 0.0, 0.8333, 0.1289], ["C", 0.0, 0.3333, 0.1289], ["Si", 0.1667, 0.6667, 0.1718], ["Si", 0.3333, 0.0, 0.1718], ["Si", 0.1667, 0.1667, 0.1718], ["Si", 0.3333, 0.5, 0.1718], ["Si", 0.5, 0.8333, 0.1718], ["Si", 0.5, 0.3333, 0.1718], ["Si", 0.6667, 0.6667, 0.1718], ["Si", 0.8333, 0.0, 0.1718], ["Si", 0.6667, 0.1667, 0.1718], ["Si", 0.8333, 0.5, 0.1718], ["Si", 0.0, 0.8333, 0.1718], ["Si", 0.0, 0.3333, 0.1718], ["C", 1.0, 0.5, 0.186], ["C", 0.1667, 0.8333, 0.186], ["C", 0.0, 0.0, 0.186], ["C", 0.1667, 0.3333, 0.186], ["C", 0.3333, 0.6667, 0.186], ["C", 0.3333, 0.1667, 0.186], ["C", 0.5, 0.5, 0.186], ["C", 0.6667, 0.8333, 0.186], ["C", 0.5, 1.0, 0.186], ["C", 0.6667, 0.3333, 0.186], ["C", 0.8333, 0.6667, 0.186], ["C", 0.8333, 0.1667, 0.186], ["Si", 1.0, 0.5, 0.2291], ["Si", 0.1667, 0.8333, 0.2291], ["Si", 0.0, 0.0, 0.2291], ["Si", 0.1667, 0.3333, 0.2291], ["Si", 0.3333, 0.6667, 0.2291], ["Si", 0.3333, 0.1667, 0.2291], ["Si", 0.5, 0.5, 0.2291], ["Si", 0.6667, 0.8333, 0.2291], ["Si", 0.5, 1.0, 0.2291], ["Si", 0.6667, 0.3333, 0.2291], ["Si", 0.8333, 0.6667, 0.2291], ["Si", 0.8333, 0.1667, 0.2291], ["C", 0.1667, 0.6667, 0.2435], ["C", 0.3333, 0.0, 0.2435], ["C", 0.1667, 0.1667, 0.2435], ["C", 0.3333, 0.5, 0.2435], ["C", 0.5, 0.8333, 0.2435], ["C", 0.5, 0.3333, 0.2435], ["C", 0.6667, 0.6667, 0.2435], ["C", 0.8333, 0.0, 0.2435], ["C", 0.6667, 0.1667, 0.2435], ["C", 0.8333, 0.5, 0.2435], ["C", 0.0, 0.8333, 0.2435], ["C", 0.0, 0.3333, 0.2435], ["H", 0.1667, 0.6667, 0.2678], ["H", 0.3333, 0.0, 0.2678], ["H", 0.1667, 0.1667, 0.2678], ["H", 0.3333, 0.5, 0.2678], ["H", 0.5, 0.8333, 0.2678], ["H", 0.5, 0.3333, 0.2678], ["H", 0.6667, 0.6667, 0.2678], ["H", 0.8333, 0.0, 0.2678], ["H", 0.6667, 0.1667, 0.2678], ["H", 0.8333, 0.5, 0.2678], ["H", 0.0, 0.8333, 0.2678], ["H", 0.0, 0.3333, 0.2678], ["O", 0.3414, 0.8171, 0.9036], ["O", 0.8437, 0.832, 0.9097], ["Hf", 0.1931, 0.3483, 0.8219], ["Zr", 0.8373, 0.458, 0.6927], ["O", 0.184, 0.9873, 0.7151], ["Hf", 0.1929, 0.3366, 0.9193], ["O", 0.1711, 0.3345, 0.9628], ["O", 0.9528, 0.2662, 0.9081], ["O", 0.8741, 0.3607, 0.7772], ["O", 0.9628, 0.5507, 0.8361], ["O", 0.1025, 0.7491, 0.7887], ["O", 0.6712, 0.9388, 0.7155], ["O", 0.6222, 0.6776, 0.7298], ["O", 0.8347, 0.1552, 0.6594], ["Zr", 0.8775, 0.0975, 0.6982], ["O", 0.9994, 0.5042, 0.9617], ["O", 0.6561, 0.8226, 0.6602], ["O", 0.9982, 0.6644, 0.7079], ["O", 0.9145, 0.9284, 0.7206], ["O", 0.6869, 0.0079, 0.9113], ["Zr", 0.5745, 0.4814, 0.7479], ["Hf", 0.5116, 0.8698, 0.9334], ["O", 0.3079, 0.2694, 0.8395], ["Hf", 0.1594, 0.6418, 0.8159], ["Zr", 0.1692, 0.0041, 0.9339], ["O", 0.1299, 0.2401, 0.7808], ["O", 0.3244, 0.0852, 0.9007], ["O", 0.6935, 0.5465, 0.8977], ["Hf", 0.6979, 0.2137, 0.7479], ["O", 0.173, 0.4944, 0.7909], ["Zr", 0.4913, 0.2921, 0.8804], ["O", 0.3089, 0.1458, 0.9631], ["O", 0.5965, 0.2484, 0.7853], ["O", 0.502, 0.0032, 0.9634], ["O", 0.6885, 0.3509, 0.6613], ["Zr", 0.0346, 0.3404, 0.7564], ["Zr", 0.7691, 0.3953, 0.8129], ["O", 0.5163, 0.1151, 0.7254], ["O", 0.6665, 0.8394, 0.9609], ["O", 0.5992, 0.4011, 0.8387], ["Zr", 0.5152, 0.7512, 0.6946], ["O", 0.5173, 0.7028, 0.9084], ["Hf", 0.2737, 0.9243, 0.8693], ["Hf", 0.7527, 0.8801, 0.7543], ["O", 0.171, 0.8426, 0.6625], ["O", 0.7115, 0.4169, 0.7311], ["Zr", 0.1833, 0.6352, 0.6949], ["O", 0.2647, 0.0804, 0.7797], ["Zr", 0.121, 0.0773, 0.7509], ["O", 0.8221, 0.1042, 0.7565], ["O", 0.3788, 0.3744, 0.9021], ["O", 0.32, 0.7832, 0.8447], ["Zr", 0.803, 0.3273, 0.931], ["Zr", 0.954, 0.7804, 0.807], ["Hf", 0.9619, 0.3666, 0.8664], ["O", 0.42, 0.1022, 0.8464], ["Zr", 0.3767, 0.0194, 0.6936], ["O", 0.4714, 0.4323, 0.7888], ["Hf", 0.0024, 0.8414, 0.69], ["O", 0.0839, 0.1181, 0.912], ["O", 0.1583, 0.8281, 0.9622], ["O", 0.8466, 0.278, 0.7126], ["O", 0.3382, 0.1728, 0.664], ["O", 0.1577, 0.3267, 0.6602], ["O", 0.7744, 0.5855, 0.7915], ["O", 0.6432, 0.2713, 0.9025], ["O", 0.4973, 0.0047, 0.6601], ["O", 0.4031, 0.3325, 0.7273], ["Hf", 0.6076, 0.5989, 0.8191], ["O", 0.0991, 0.8093, 0.9058], ["O", 0.946, 0.5216, 0.9032], ["O", 0.6497, 0.7625, 0.7906], ["O", 0.0162, 0.2373, 0.8445], ["O", 0.36, 0.8198, 0.7085], ["O", 0.3244, 0.6918, 0.9609], ["O", 0.685, 0.3388, 0.9639], ["O", 0.0973, 0.5031, 0.7288], ["O", 0.0125, 0.5063, 0.6615], ["O", 0.799, 0.7192, 0.8436], ["O", 0.2073, 0.5301, 0.9084], ["Zr", 0.8913, 0.7045, 0.8832], ["Zr", 0.4104, 0.2123, 0.8085], ["O", 0.8351, 0.1696, 0.9617], ["O", 0.8465, 0.6673, 0.6626], ["O", 0.9936, 0.9969, 0.963], ["Zr", 0.3634, 0.6528, 0.8752], ["Hf", 0.3157, 0.367, 0.6897], ["Hf", 0.137, 0.6586, 0.9306], ["O", 0.1744, 0.5038, 0.8507], ["O", 0.3388, 0.5509, 0.7066], ["O", 0.5033, 0.5117, 0.9625], ["O", 0.4455, 0.5843, 0.8433], ["Zr", 0.6518, 0.6423, 0.9322], ["O", 0.9846, 0.9941, 0.6623], ["O", 0.8131, 0.6646, 0.962], ["O", 0.4826, 0.4925, 0.662], ["Zr", 0.8707, 0.0367, 0.9279], ["O", 0.9483, 0.9234, 0.7776], ["O", 0.0853, 0.22, 0.7205], ["O", 0.0818, 0.8487, 0.8478], ["O", 0.7786, 0.2748, 0.8454], ["O", 0.3401, 0.6793, 0.6591]]}, "structure_after_r2scan": {"lattice_angstrom": [[9.228, 5.328, 0.0], [-9.228, 5.328, 0.0], [0.0, 0.0, 43.96]], "sites_fractional": [["Si", 0.0029, 0.5023, 0.623], ["Si", 0.17, 0.836, 0.6234], ["Si", 0.9996, 0.002, 0.6238], ["Si", 0.1649, 0.3336, 0.6227], ["Si", 0.3368, 0.6704, 0.6213], ["Si", 0.3364, 0.1703, 0.6259], ["Si", 0.5005, 0.5027, 0.624], ["Si", 0.6684, 0.8364, 0.6232], ["Si", 0.5022, 0.0031, 0.6235], ["Si", 0.6747, 0.3378, 0.6258], ["Si", 0.835, 0.6692, 0.6237], ["Si", 0.8347, 0.1682, 0.6224], ["C", 0.1685, 0.6694, 0.6089], ["C", 0.3349, 0.0036, 0.61], ["C", 0.1686, 0.1674, 0.61], ["C", 0.3338, 0.5009, 0.6088], ["C", 0.5033, 0.8373, 0.6086], ["C", 0.5042, 0.336, 0.6113], ["C", 0.6674, 0.6683, 0.6098], ["C", 0.8347, 0.0014, 0.6088], ["C", 0.6685, 0.1698, 0.6096], ["C", 0.8363, 0.5032, 0.6096], ["C", 0.0026, 0.8363, 0.6096], ["C", 0.0005, 0.3354, 0.6086], ["Si", 0.1666, 0.6671, 0.566], ["Si", 0.3333, 0.0009, 0.5666], ["Si", 0.1671, 0.1663, 0.5666], ["Si", 0.3334, 0.4998, 0.566], ["Si", 0.5009, 0.8343, 0.5659], ["Si", 0.5009, 0.3335, 0.5672], ["Si", 0.6665, 0.6666, 0.5665], ["Si", 0.8335, 0.9999, 0.566], ["Si", 0.6668, 0.1674, 0.5665], ["Si", 0.8335, 0.5002, 0.5665], ["Si", 0.0006, 0.834, 0.5664], ["Si", 0.9999, 0.3337, 0.5659], ["C", 0.1667, 0.5, 0.5519], ["C", 0.3333, 0.8333, 0.5519], ["C", 0.1667, 1.0, 0.5519], ["C", 0.3333, 0.3333, 0.5519], ["C", 0.5, 0.6667, 0.5519], ["C", 0.5, 0.1667, 0.5519], ["C", 0.6667, 0.5, 0.5519], ["C", 0.8333, 0.8333, 0.5519], ["C", 0.6667, 1.0, 0.5519], ["C", 0.8333, 0.3333, 0.5519], ["C", 0.0, 0.6667, 0.5519], ["C", 0.0, 0.1667, 0.5519], ["Si", 0.1667, 0.5, 0.5088], ["Si", 0.3333, 0.8333, 0.5088], ["Si", 0.1667, 1.0, 0.5088], ["Si", 0.3333, 0.3333, 0.5088], ["Si", 0.5, 0.6667, 0.5088], ["Si", 0.5, 0.1667, 0.5088], ["Si", 0.6667, 0.5, 0.5088], ["Si", 0.8333, 0.8333, 0.5088], ["Si", 0.6667, 1.0, 0.5088], ["Si", 0.8333, 0.3333, 0.5088], ["Si", 0.0, 0.6667, 0.5088], ["Si", 0.0, 0.1667, 0.5088], ["C", 0.1667, 0.6667, 0.4945], ["C", 0.3333, 0.0, 0.4945], ["C", 0.1667, 0.1667, 0.4945], ["C", 0.3333, 0.5, 0.4945], ["C", 0.5, 0.8333, 0.4945], ["C", 0.5, 0.3333, 0.4945], ["C", 0.6667, 0.6667, 0.4945], ["C", 0.8333, 0.0, 0.4945], ["C", 0.6667, 0.1667, 0.4945], ["C", 0.8333, 0.5, 0.4945], ["C", 0.0, 0.8333, 0.4945], ["C", 0.0, 0.3333, 0.4945], ["Si", 0.1667, 0.6667, 0.4516], ["Si", 0.3333, 0.0, 0.4516], ["Si", 0.1667, 0.1667, 0.4516], ["Si", 0.3333, 0.5, 0.4516], ["Si", 0.5, 0.8333, 0.4516], ["Si", 0.5, 0.3333, 0.4516], ["Si", 0.6667, 0.6667, 0.4516], ["Si", 0.8333, 0.0, 0.4516], ["Si", 0.6667, 0.1667, 0.4516], ["Si", 0.8333, 0.5, 0.4516], ["Si", 0.0, 0.8333, 0.4516], ["Si", 0.0, 0.3333, 0.4516], ["C", 1.0, 0.5, 0.4374], ["C", 0.1667, 0.8333, 0.4374], ["C", 0.0, 0.0, 0.4374], ["C", 0.1667, 0.3333, 0.4374], ["C", 0.3333, 0.6667, 0.4374], ["C", 0.3333, 0.1667, 0.4374], ["C", 0.5, 0.5, 0.4374], ["C", 0.6667, 0.8333, 0.4374], ["C", 0.5, 1.0, 0.4374], ["C", 0.6667, 0.3333, 0.4374], ["C", 0.8333, 0.6667, 0.4374], ["C", 0.8333, 0.1667, 0.4374], ["Si", 1.0, 0.5, 0.3943], ["Si", 0.1667, 0.8333, 0.3943], ["Si", 0.0, 0.0, 0.3943], ["Si", 0.1667, 0.3333, 0.3943], ["Si", 0.3333, 0.6667, 0.3943], ["Si", 0.3333, 0.1667, 0.3943], ["Si", 0.5, 0.5, 0.3943], ["Si", 0.6667, 0.8333, 0.3943], ["Si", 0.5, 1.0, 0.3943], ["Si", 0.6667, 0.3333, 0.3943], ["Si", 0.8333, 0.6667, 0.3943], ["Si", 0.8333, 0.1667, 0.3943], ["C", 0.1667, 0.6667, 0.3799], ["C", 0.3333, 0.0, 0.3799], ["C", 0.1667, 0.1667, 0.3799], ["C", 0.3333, 0.5, 0.3799], ["C", 0.5, 0.8333, 0.3799], ["C", 0.5, 0.3333, 0.3799], ["C", 0.6667, 0.6667, 0.3799], ["C", 0.8333, 0.0, 0.3799], ["C", 0.6667, 0.1667, 0.3799], ["C", 0.8333, 0.5, 0.3799], ["C", 0.0, 0.8333, 0.3799], ["C", 0.0, 0.3333, 0.3799], ["H", 0.1667, 0.6667, 0.3556], ["H", 0.3333, 0.0, 0.3556], ["H", 0.1667, 0.1667, 0.3556], ["H", 0.3333, 0.5, 0.3556], ["H", 0.5, 0.8333, 0.3556], ["H", 0.5, 0.3333, 0.3556], ["H", 0.6667, 0.6667, 0.3556], ["H", 0.8333, 0.0, 0.3556], ["H", 0.6667, 0.1667, 0.3556], ["H", 0.8333, 0.5, 0.3556], ["H", 0.0, 0.8333, 0.3556], ["H", 0.0, 0.3333, 0.3556], ["Si", 0.9982, 0.4984, 0.9998], ["Si", 0.1648, 0.8297, 0.0004], ["Si", 0.9981, 0.9978, 0.0006], ["Si", 0.1669, 0.3324, 0.0002], ["Si", 0.3304, 0.667, 0.9986], ["Si", 0.3294, 0.1624, 0.9996], ["Si", 0.4985, 0.4989, 0.9994], ["Si", 0.6659, 0.8317, 1.0], ["Si", 0.4994, 0.0002, 0.0], ["Si", 0.6685, 0.3333, 0.0001], ["Si", 0.8307, 0.6651, 0.9995], ["Si", 0.8318, 0.1654, 0.9995], ["C", 0.1648, 0.6642, 0.014], ["C", 0.3317, 0.9975, 0.0141], ["C", 0.165, 0.1654, 0.0144], ["C", 0.3325, 0.501, 0.0134], ["C", 0.4988, 0.8317, 0.0135], ["C", 0.4983, 0.3309, 0.013], ["C", 0.665, 0.6658, 0.0143], ["C", 0.8317, 0.9989, 0.0138], ["C", 0.6663, 0.1657, 0.0142], ["C", 0.8337, 0.5006, 0.0143], ["C", 0.999, 0.8316, 0.014], ["C", 0.9989, 0.332, 0.0136], ["Si", 0.1663, 0.666, 0.0571], ["Si", 0.333, 0.9996, 0.0571], ["Si", 0.1664, 0.1664, 0.0572], ["Si", 0.3334, 0.5007, 0.0568], ["Si", 0.4996, 0.8325, 0.0569], ["Si", 0.4995, 0.3327, 0.0567], ["Si", 0.6663, 0.6666, 0.0571], ["Si", 0.8328, 0.9998, 0.0571], ["Si", 0.6667, 0.1664, 0.0571], ["Si", 0.8336, 0.5003, 0.0571], ["Si", 0.9998, 0.8328, 0.0571], ["Si", 0.9995, 0.3331, 0.057], ["C", 0.1667, 0.5, 0.0715], ["C", 0.3333, 0.8333, 0.0715], ["C", 0.1667, 1.0, 0.0715], ["C", 0.3333, 0.3333, 0.0715], ["C", 0.5, 0.6667, 0.0715], ["C", 0.5, 0.1667, 0.0715], ["C", 0.6667, 0.5, 0.0715], ["C", 0.8333, 0.8333, 0.0715], ["C", 0.6667, 1.0, 0.0715], ["C", 0.8333, 0.3333, 0.0715], ["C", 0.0, 0.6667, 0.0715], ["C", 0.0, 0.1667, 0.0715], ["Si", 0.1667, 0.5, 0.1146], ["Si", 0.3333, 0.8333, 0.1146], ["Si", 0.1667, 1.0, 0.1146], ["Si", 0.3333, 0.3333, 0.1146], ["Si", 0.5, 0.6667, 0.1146], ["Si", 0.5, 0.1667, 0.1146], ["Si", 0.6667, 0.5, 0.1146], ["Si", 0.8333, 0.8333, 0.1146], ["Si", 0.6667, 1.0, 0.1146], ["Si", 0.8333, 0.3333, 0.1146], ["Si", 0.0, 0.6667, 0.1146], ["Si", 0.0, 0.1667, 0.1146], ["C", 0.1667, 0.6667, 0.1289], ["C", 0.3333, 0.0, 0.1289], ["C", 0.1667, 0.1667, 0.1289], ["C", 0.3333, 0.5, 0.1289], ["C", 0.5, 0.8333, 0.1289], ["C", 0.5, 0.3333, 0.1289], ["C", 0.6667, 0.6667, 0.1289], ["C", 0.8333, 0.0, 0.1289], ["C", 0.6667, 0.1667, 0.1289], ["C", 0.8333, 0.5, 0.1289], ["C", 0.0, 0.8333, 0.1289], ["C", 0.0, 0.3333, 0.1289], ["Si", 0.1667, 0.6667, 0.1718], ["Si", 0.3333, 0.0, 0.1718], ["Si", 0.1667, 0.1667, 0.1718], ["Si", 0.3333, 0.5, 0.1718], ["Si", 0.5, 0.8333, 0.1718], ["Si", 0.5, 0.3333, 0.1718], ["Si", 0.6667, 0.6667, 0.1718], ["Si", 0.8333, 0.0, 0.1718], ["Si", 0.6667, 0.1667, 0.1718], ["Si", 0.8333, 0.5, 0.1718], ["Si", 0.0, 0.8333, 0.1718], ["Si", 0.0, 0.3333, 0.1718], ["C", 1.0, 0.5, 0.186], ["C", 0.1667, 0.8333, 0.186], ["C", 0.0, 0.0, 0.186], ["C", 0.1667, 0.3333, 0.186], ["C", 0.3333, 0.6667, 0.186], ["C", 0.3333, 0.1667, 0.186], ["C", 0.5, 0.5, 0.186], ["C", 0.6667, 0.8333, 0.186], ["C", 0.5, 1.0, 0.186], ["C", 0.6667, 0.3333, 0.186], ["C", 0.8333, 0.6667, 0.186], ["C", 0.8333, 0.1667, 0.186], ["Si", 1.0, 0.5, 0.2291], ["Si", 0.1667, 0.8333, 0.2291], ["Si", 0.0, 0.0, 0.2291], ["Si", 0.1667, 0.3333, 0.2291], ["Si", 0.3333, 0.6667, 0.2291], ["Si", 0.3333, 0.1667, 0.2291], ["Si", 0.5, 0.5, 0.2291], ["Si", 0.6667, 0.8333, 0.2291], ["Si", 0.5, 1.0, 0.2291], ["Si", 0.6667, 0.3333, 0.2291], ["Si", 0.8333, 0.6667, 0.2291], ["Si", 0.8333, 0.1667, 0.2291], ["C", 0.1667, 0.6667, 0.2435], ["C", 0.3333, 0.0, 0.2435], ["C", 0.1667, 0.1667, 0.2435], ["C", 0.3333, 0.5, 0.2435], ["C", 0.5, 0.8333, 0.2435], ["C", 0.5, 0.3333, 0.2435], ["C", 0.6667, 0.6667, 0.2435], ["C", 0.8333, 0.0, 0.2435], ["C", 0.6667, 0.1667, 0.2435], ["C", 0.8333, 0.5, 0.2435], ["C", 0.0, 0.8333, 0.2435], ["C", 0.0, 0.3333, 0.2435], ["H", 0.1667, 0.6667, 0.2678], ["H", 0.3333, 0.0, 0.2678], ["H", 0.1667, 0.1667, 0.2678], ["H", 0.3333, 0.5, 0.2678], ["H", 0.5, 0.8333, 0.2678], ["H", 0.5, 0.3333, 0.2678], ["H", 0.6667, 0.6667, 0.2678], ["H", 0.8333, 0.0, 0.2678], ["H", 0.6667, 0.1667, 0.2678], ["H", 0.8333, 0.5, 0.2678], ["H", 0.0, 0.8333, 0.2678], ["H", 0.0, 0.3333, 0.2678], ["O", 0.344, 0.8007, 0.9035], ["O", 0.8498, 0.8312, 0.9096], ["Hf", 0.1758, 0.3027, 0.8192], ["Zr", 0.8457, 0.4242, 0.698], ["O", 0.1834, 0.9778, 0.7142], ["Hf", 0.1985, 0.328, 0.9201], ["O", 0.1728, 0.3328, 0.9631], ["O", 0.9598, 0.2581, 0.9095], ["O", 0.8703, 0.3055, 0.777], ["O", 0.9926, 0.5183, 0.8332], ["O", 0.1268, 0.7302, 0.7885], ["O", 0.6729, 0.9353, 0.7165], ["O", 0.6054, 0.6643, 0.7235], ["O", 0.841, 0.1659, 0.6595], ["Zr", 0.8692, 0.0651, 0.6933], ["O", 0.0012, 0.4995, 0.9617], ["O", 0.6677, 0.8422, 0.6608], ["O", 0.995, 0.6536, 0.7068], ["O", 0.9052, 0.9025, 0.7194], ["O", 0.6879, 0.0005, 0.9114], ["Zr", 0.572, 0.4774, 0.7465], ["Hf", 0.5141, 0.8617, 0.9339], ["O", 0.3114, 0.2517, 0.8365], ["Hf", 0.1849, 0.618, 0.8135], ["Zr", 0.1665, 0.9921, 0.9345], ["O", 0.0975, 0.198, 0.7787], ["O", 0.3184, 0.0658, 0.9004], ["O", 0.7037, 0.5452, 0.8992], ["Hf", 0.6832, 0.1357, 0.753], ["O", 0.1851, 0.468, 0.7861], ["Zr", 0.4805, 0.2633, 0.8804], ["O", 0.3066, 0.1403, 0.9626], ["O", 0.6002, 0.1898, 0.7903], ["O", 0.5008, 0.9956, 0.963], ["O", 0.7022, 0.3486, 0.6629], ["Zr", 0.0388, 0.3282, 0.7518], ["Zr", 0.777, 0.3535, 0.8144], ["O", 0.5178, 0.108, 0.7271], ["O", 0.6674, 0.8336, 0.9613], ["O", 0.6035, 0.3671, 0.8394], ["Zr", 0.5119, 0.7486, 0.6936], ["O", 0.5209, 0.6928, 0.91], ["Hf", 0.2739, 0.8998, 0.8699], ["Hf", 0.7452, 0.8385, 0.753], ["O", 0.1718, 0.8365, 0.6618], ["O", 0.7162, 0.4313, 0.7296], ["Zr", 0.1821, 0.6332, 0.6925], ["O", 0.2569, 0.058, 0.7794], ["Zr", 0.1092, 0.0471, 0.7503], ["O", 0.7457, 0.0068, 0.771], ["O", 0.3786, 0.3649, 0.8994], ["O", 0.3264, 0.7616, 0.8451], ["Zr", 0.8018, 0.3191, 0.9304], ["Zr", 0.9672, 0.7477, 0.8064], ["Hf", 0.9918, 0.3676, 0.8678], ["O", 0.4152, 0.0767, 0.8471], ["Zr", 0.3809, 0.0209, 0.6945], ["O", 0.486, 0.3878, 0.7881], ["Hf", 0.9984, 0.8245, 0.6883], ["O", 0.0893, 0.1127, 0.9122], ["O", 0.1593, 0.8208, 0.9623], ["O", 0.8334, 0.2291, 0.7191], ["O", 0.3399, 0.1773, 0.6641], ["O", 0.1601, 0.3261, 0.6597], ["O", 0.8, 0.5453, 0.7964], ["O", 0.6328, 0.2558, 0.9039], ["O", 0.4978, 0.0059, 0.6604], ["O", 0.3936, 0.3305, 0.7266], ["Hf", 0.618, 0.5543, 0.8201], ["O", 0.1012, 0.7969, 0.9063], ["O", 0.9498, 0.5111, 0.9028], ["O", 0.6424, 0.6677, 0.7809], ["O", 0.0156, 0.2147, 0.8464], ["O", 0.3586, 0.8166, 0.7081], ["O", 0.3231, 0.6814, 0.9607], ["O", 0.6897, 0.3381, 0.9635], ["O", 0.0574, 0.4713, 0.7212], ["O", 0.0132, 0.5059, 0.6606], ["O", 0.8087, 0.6983, 0.8422], ["O", 0.2018, 0.5129, 0.9049], ["Zr", 0.8941, 0.7003, 0.8837], ["Zr", 0.4143, 0.1805, 0.8071], ["O", 0.8331, 0.1644, 0.9617], ["O", 0.8442, 0.68, 0.6607], ["O", 0.9941, 0.9928, 0.9631], ["Zr", 0.3808, 0.6376, 0.8743], ["Hf", 0.3215, 0.3681, 0.6876], ["Hf", 0.1402, 0.6475, 0.9306], ["O", 0.2085, 0.4784, 0.8469], ["O", 0.3223, 0.5451, 0.7056], ["O", 0.5032, 0.5057, 0.9624], ["O", 0.4985, 0.6075, 0.8442], ["Zr", 0.658, 0.6375, 0.9334], ["O", 0.9859, 0.9933, 0.6618], ["O", 0.8185, 0.6638, 0.9626], ["O", 0.4863, 0.5037, 0.6617], ["Zr", 0.8739, 0.0341, 0.9279], ["O", 0.9422, 0.8778, 0.7757], ["O", 0.0631, 0.1882, 0.72], ["O", 0.0851, 0.8228, 0.8478], ["O", 0.7962, 0.2698, 0.8522], ["O", 0.3425, 0.6802, 0.6583]]}, "definitions": "The barrier for holes is the channel's valence edge less the insulator's, and that for electrons is the insulator's conduction edge less the channel's. By our own rule, the glass's valence edge passes over one filled level for every 20 anions, which in oxides usually puts it 0.2 to 0.7 eV under the highest, and with nitrogen can put it further. Its conduction edge passes over up to as many empty levels that are spread over fewer than ten atoms.", "run_times": ["r²SCAN and HSE06 on the channel's crystal (8 atoms): 8 s on 16 vCPUs (Intel Xeon).", "melt, quench and vibrations of the glass with PET-MAD, 6 runs (99 atoms): 1,718 to 1,877 s each on 4 vCPUs (AMD EPYC).", "r²SCAN relaxation of the glass in the DFT code, 6 runs (99 atoms): 141 to 843 s each on 16 vCPUs (AMD EPYC, Intel Xeon).", "levels of the glass in the DFT code, once with HSE06 and twice with dielectric-dependent PBE0, 6 runs (99 atoms): 269 to 452 s each on 16 vCPUs (AMD EPYC).", "melt and quench of the insulator on the channel with PET-MAD, 10 runs (270 atoms): 1,110 to 1,715 s each on 16 vCPUs (AMD EPYC).", "r²SCAN relaxation of the stack in the DFT code, 10 runs (366 atoms): 184 to 446 s each on 16 vCPUs (AMD EPYC)."]}